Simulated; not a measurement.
{"formula": "SrPtF6", "space_group": "P-31c", "property": "band gap", "method": {"name": "HSE06, without phonons or spin–orbit coupling, but for the values that name the coupling", "program": "dft", "known_error": "We have no test on such crystals, and in our tests on nine compounds of Pd, Pt or Ir without moments, none an oxide, fluoride or chloride, HSE06 missed the measured gap by 0.3 eV on average, either way."}, "notes": ["If this gap lies between the filled and the empty d levels of Pt, excitations within that shell can absorb light far below it.", "The change that spin–orbit coupling makes to the gap is from HSE06 made self-consistent with it."], "caution": "The crystal's structure or ground state is in some doubt; see the notes after the results.", "values": {"band_gap_eV": 4.9, "gap_type": "direct", "valence_top_at": "M", "conduction_bottom_at": "M", "least_direct_gap_eV": 4.9, "band_gap_with_spin_orbit_eV": 4.71, "gap_type_with_spin_orbit": "indirect, but nearly direct", "least_direct_gap_with_spin_orbit_eV": 4.72}, "structure": {"cell": {"a": 5.304, "c": 10.292}, "sites": [["Sr", "2c", "1/3", "2/3", 0.25], ["Pt", "2b", 0, 0, 0], ["F", "12i", 0.027, 0.3072, 0.6119]], "relaxed_in": "r²SCAN", "starting_structure": "a calculated one from the Alexandria database"}, "ground_state": {"method": "r²SCAN", "program": "dft", "energy_above_hull_meV_per_atom": 36, "band_gap_eV": 3.2, "band_gap_with_spin_orbit_eV": 3.01, "magnetic_order": "none"}, "notes_on_the_results": {"notes": ["The remaining notes are on the crystal's structure and ground state.", "The crystal lies 36 meV per atom above another structure of this formula, one from our own calculations in space group R-3."]}, "run_times": {"this_property": ["HSE06 single point (16 atoms, 32 k-points): 23 s on 16 vCPUs (Intel Xeon).", "HSE06 single point with band energies (16 atoms, 32 k-points, bands at 1 k-point): 35 s on 16 vCPUs (AMD EPYC).", "HSE06+SOC single point with band energies (16 atoms, 32 k-points, bands at 1 k-point): 2.9 min on 32 vCPUs (AMD EPYC).", "Together these used 1.8 vCPU-hours."]}}